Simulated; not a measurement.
{"formula": "Al2Sn2Se5", "space_group": "C2/m", "property": "Mössbauer parameters", "of": {"nucleus": "119Sn"}, "method": {"name": "r²SCAN+rVV10", "program": "dft", "known_error": "In our tests its isomer shifts missed 27 measured ones by 0.12 mm/s on average, and its splittings were typically a quarter off, and too large for tin(II)."}, "notes": ["The parameters are for atoms at rest. Velocities are for the γ ray of 23.87 keV. The splitting has the sign of eQVzz, for the excited level's tabulated quadrupole moment Q of −132 mb (Stone, IAEA, INDC(NDS)-0833, 2021).", "The isomer shift is against CaSnO₃ or SnO₂, from the density at the nucleus by a straight line that is fitted to the measured shifts of 27 sites. How well it ranks similar crystals hasn't been tested.", "Spin–orbit coupling is left out, which can move the gradients at and beside Sn. In our tests it moved some heavy elements' by next to nothing, and Bi's in Bi₂Se₃ by over half."], "caution": "The crystal's structure or ground state is in some doubt; see the notes after the results.", "values": {"sites": {"Sn": {"isomer_shift_mm_per_s": 3.65, "quadrupole_splitting_mm_per_s": 0.21, "Vzz_1e21_V_per_m2": -2.43, "asymmetry": 0.42, "Vzz_axis": "at 51° to its shortest bond (to Se)"}}}, "structure": {"cell": {"a": 15.021, "b": 3.971, "c": 9.963, "beta": 118.08}, "sites": [["Al", "4i", 0.2201, 0, 0.6006], ["Sn", "4i", 0.408, 0, 0.0961], ["Se", "2a", 0, 0, 0], ["Se", "4i", 0.2245, 0, 0.8334], ["Se", "4i", 0.3668, 0, 0.5567]], "relaxed_in": "r²SCAN+rVV10", "starting_structure": "a calculated one from the Alexandria database"}, "ground_state": {"method": "r²SCAN+rVV10", "program": "dft", "energy_above_hull_meV_per_atom": 134, "magnetic_order": "none"}, "notes_on_the_results": {"notes": ["By Löwdin's projections, Sn's valence shell holds 1.87 s and 1.71 p electrons, of which the p orbital along the axis of Vzz holds 0.60 electrons, and the two across it 0.56 each on average. These counts move charge from anions to cations, so they compare only between sites with like neighbours, and to about 0.03 electron. In our tests an imbalance of under 0.2 electron followed the gradient poorly. In a few test crystals an s electron was worth about +3.6 mm/s of shift, and a p electron −0.4.", "The remaining notes are on the crystal's structure and ground state.", "At its size, the gap in r²SCAN+rVV10 is typically 20 to 40% too narrow, by our tests, and can be under half the real one."]}, "run_times": {"this_property": ["r²SCAN+rVV10 single point with electric field gradients (9 atoms, 160 k-points): 18 s on 4 vCPUs (AMD EPYC).", "r²SCAN+rVV10 single point (9 atoms, 160 k-points): 24 s on 4 vCPUs (AMD EPYC).", "Together these used 2.8 vCPU-minutes."]}}